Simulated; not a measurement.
{"formula": "Ba3MoN3", "space_group": "P6_3/m", "property": "surface energy and work function", "of": {"face": "(0 0 0 1)", "termination": "Ba3MoN3, with Ba3MoN3 at 2.78 Å beneath it as cut"}, "method": {"name": "r²SCAN+rVV10 on a slab", "program": "dft", "known_error": "In our r²SCAN tests, work functions were 0.2 eV too low on average and up to 0.7 (37 faces of 16 crystals), and five elements' mean surface energies within 21% of measurement; compounds' are untested."}, "notes": ["The surface stress is rough: in our test on one face of a metal, it went from 0.8 to 1.9 N/m with the mesh and the thickness.", "The cut breaks 9.9 Ba–N (2.84 Å) bonds per nm², for the two new faces together.", "The slab is bare and stoichiometric. A learned potential (PET-OMat) chose its cut and starting positions, from which r²SCAN+rVV10 relaxed it. A reconstruction may have been missed, and no other thickness was tried."], "caution": "Some of these results are doubtful; see the notes after them.", "structure": {"cell": {"a": 8.363, "c": 5.556}, "sites": [["Ba", "6h", 0.3564, 0.091, 0.25], ["Mo", "2c", "1/3", "2/3", 0.25], ["N", "6h", 0.1235, 0.6862, 0.25]], "relaxed_in": "r²SCAN+rVV10", "starting_structure": "a calculated one from the Materials Project", "slab": {"atoms": 28, "thickness_A": 11.1, "surface_cell": {"a": 8.36, "b": 8.36, "gamma": 120.0}}}, "values": {"surface_energy_J_per_m2": 0.68, "work_function_eV": null, "tensile_surface_stress_averaged_over_directions_N_per_m": 1.2, "outer_atoms_move_out_from_slab_middle_A": {"Ba": -0.03, "Mo": -0.03, "N": -0.14}}, "ground_state": {"method": "r²SCAN+rVV10", "program": "dft", "energy_above_hull_meV_per_atom": 17, "magnetic_order": "none"}, "notes_on_the_results": {"notes": ["The crystal has next to no gap, but the slab has one of 0.26 eV, and its Fermi level is taken at the middle of that. So its levels are unreliable, and aren't given as values.", "The remaining notes are on the crystal's structure and ground state.", "The ground state's bands, in r²SCAN+rVV10, touch or overlap only slightly, and that functional can close a real gap."]}, "run_times": {"this_property": ["The learned potential PET-OMat, first guess at the structure, which DFT may not use (14 atoms): 14 s on 4 vCPUs (AMD EPYC).", "The learned potential PET-OMat, screening and relaxations of candidate slabs, 3 runs (at most 128 atoms): from 88 s (1 face) to 12 min (14 faces) on 16 vCPUs (AMD EPYC), summing to 15 min.", "r²SCAN+rVV10 relaxation in a fixed cell, 3 runs (cell with vacuum): from 3.5 min (28 atoms, 25 k-points, 6 steps) to 10 min (42 atoms, 20 k-points, 7 steps) on 16 vCPUs (AMD EPYC), summing to 17 min.", "r²SCAN+rVV10 single point, 6 runs: from 8 s (14 atoms, 588 k-points) to 2.5 min (42 atoms, 42 k-points, cell with vacuum) on 16 vCPUs (AMD EPYC), summing to 5.0 min.", "r²SCAN+rVV10 single point with band energies (28 atoms, 49 k-points, bands at 8 k-points, cell with vacuum): 32 s on 16 vCPUs (AMD EPYC).", "Together these used 10 vCPU-hours.", "These runs were for 3 cuts of its faces together."]}}